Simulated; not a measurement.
{"formula": "SrLaNiO4", "space_group": "I4mm", "property": "magnetic ground state among collinear orders", "method": {"name": "r²SCAN+U (U = 2.4 eV on Ni)", "program": "dft", "known_error": "On oxides and halides with a U in our tests, it told rightly whether a magnet has a net moment or is an antiferromagnet in 158 of 184, missed measured ordered moments by 0.3 μB on average, and gave an order to 10 of 11 that really have none. Its competing phases and elements may have used any of our builds. Put on one zero, their energies agreed within 0.13 meV per atom in nine of ten, but about one magnetic run in fifty ended in another state."}, "notes": ["The moments are spins alone, and a site's is that within a sphere whose radius is about 0.4 of its atom's shortest bond.", "A label such as O1 counts that element's sites, in the structure's order.", "The polarisation is averaged over about 0.1 eV."], "caution": "Some of these results are doubtful; see the notes after them.", "values": {"magnetic_order": "ferromagnetic", "kind_of_order_is_decided_in_this_method": false, "net_moment_μB_per_formula_unit": 1.0, "magnetisation_T": 0.13, "site_moments_μB": {"Ni": 1.19, "O1": -0.04, "O2": -0.05, "O3": -0.07}, "spin_polarisation_at_fermi_level_percent": 100, "whole_band_gap_of_the_insulating_spin_eV": 2.5, "list_of_orders": [{"order": "parallel spins", "energy_meV_per_magnetic_atom": 0}, {"order": "spins opposed in none of the Ni–Ni pairs at 3.84 Å and all at 6.76 Å", "energy_meV_per_magnetic_atom": 9.6}, {"order": "spins opposed in 1/4 of the Ni–Ni pairs at 3.84 Å and 1/4 at 6.76 Å", "energy_meV_per_magnetic_atom": 34}, {"order": "spins opposed in half of the Ni–Ni pairs at 3.84 Å and half at 6.76 Å", "energy_meV_per_magnetic_atom": 168}, {"order": "spins opposed in all of the Ni–Ni pairs at 3.84 Å and half at 6.76 Å", "energy_meV_per_magnetic_atom": 370}]}, "structure": {"cell": {"a": 3.832, "c": 12.399}, "sites": [["Sr", "2a", 0, 0, 0], ["La", "2a", 0, 0, 0.2794], ["Ni", "2a", 0, 0, 0.6359], ["O", "2a", 0, 0, 0.4708], ["O", "2a", 0, 0, 0.8015], ["O", "4b", 0, 0.5, 0.1446]], "relaxed_in": "r²SCAN+U (U = 2.4 eV on Ni)", "starting_structure": "a calculated one from the Materials Project"}, "ground_state": {"method": "r²SCAN+U", "program": "dft", "energy_above_hull_meV_per_atom": 6}, "notes_on_the_results": {"notes": ["By their coarse meshes of k-points, the list's energies can be several meV off.", "The crystal lies 6 meV per atom above another structure of this formula, one from our own calculations in space group Cmmm.", "The magnetic order is undecided, since the lowest states are too close to rank with confidence. One of them has opposed spins and no net moment, and the values are for another. The pairs that O bridges at over 140° are Ni–O–Ni at 3.83 Å (174°).", "This is the lowest state found from six collinear starts. The list's distances and energies, per Ni, are from rougher runs with fewer k-points, on the structure relaxed from parallel spins. With the two compared states relaxed and with the full k-points, the best other state lies 0.8 meV per Ni higher. The list leaves out the state without moments, which lies at +541.", "The Ni ions lie on a symmetry axis and, by a rough count from the net moment, may have their d level partly filled, and no run started from a Jahn–Teller distortion that alternates from ion to ion. So r²SCAN+U could have missed a gap that needs such a distortion, or an order of the orbitals or charges.", "The electrons with a U may settle in several states, and this is the lowest that a search found in this cell.", "It is a half-metal, with its gap in the minority spin.", "The crystal comes out as a metal with its U, which suits insulators: a U favours moments, and an order of charges or orbitals that would open a gap can be missed."]}}